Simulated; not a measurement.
{"material": "amorphous Y₈₃Si₁₇ oxide", "nominal_atomic_percent": {"O": 61.32, "Si": 6.58, "Y": 32.11}, "how_its_cells_were_made": "The learned potential PET-MAD-S 1.6 cooled 6 melts of about 100 atoms (starting temperature 3600 to 4200 K) at 80 to 240 K/ps, with its pressure corrected to DFT's, to 45% of their starting temperature, and then to 300 K in a few ps. VASP, in r²SCAN+rVV10 without spin, then relaxed each glass's atoms and volume at 0 K. Springs kept the hot anions from pairing. So fast a quench leaves more disorder than a real glass has, and the composition may really crystallise or unmix.", "cell": "Number 3 of 6. One cell's values scatter about the glass's.", "atoms_in_the_cell": {"O": 62, "Si": 7, "Y": 32}, "structure": {"method": "A learned potential's quench, last relaxed in r²SCAN+rVV10 by our DFT code.", "cubic_cell_side_angstrom": 11.279, "positions_angstrom": {"O": [[10.45, 1.38, 10.31], [1.61, 5.82, 8.74], [10.96, 3.75, 1.27], [8.51, 3.95, 1.78], [4.32, 1.45, 11.08], [6.64, 4.57, 3.92], [9.61, 6.96, 0.33], [8.9, 7.46, 6.09], [3.65, 5.02, 6.49], [10.25, 2.62, 3.42], [10.31, 8.32, 2.67], [7.38, 10.19, 3.79], [8.06, 7.62, 8.99], [5.38, 1.06, 2.5], [9.41, 9.99, 9.45], [3.02, 7.74, 7.22], [2.56, 2.08, 5.85], [1.88, 2.17, 0.54], [0.36, 10.84, 3.29], [9.92, 5.12, 3.67], [7.52, 4.61, 10.43], [3.1, 7.86, 10.4], [2.14, 2.47, 8.84], [5.28, 6.4, 2.54], [2.89, 7.07, 4.38], [8.22, 4.11, 5.85], [5.54, 6.46, 10.88], [10.11, 9.72, 5.41], [3.18, 4.73, 0.93], [5.83, 3.02, 6.05], [7.44, 1.98, 4.39], [3.74, 3.63, 3.88], [5.74, 1.9, 8.41], [5.3, 8.74, 1.06], [6.2, 6.16, 7.54], [8.46, 9.23, 1.09], [1.97, 9.78, 5.48], [0.03, 4.05, 9.8], [0.88, 9.15, 10.18], [9.29, 0.68, 1.75], [4.19, 4.29, 9.34], [7.65, 1.9, 11.15], [1.87, 8.13, 1.4], [0.66, 0.07, 7.65], [8.94, 3.21, 8.55], [5.45, 10.1, 6.34], [0.17, 7.36, 5.21], [10.92, 8.58, 7.53], [1.84, 1.93, 3.42], [10.16, 6.08, 8.62], [6.09, 7.39, 5.01], [1.27, 4.19, 4.8], [5.79, 3.49, 1.26], [7.69, 11.24, 7.49], [5.51, 8.62, 8.73], [2.75, 10.33, 0.34], [8.01, 7.04, 2.45], [10.19, 1.6, 6.4], [0.17, 4.32, 7.19], [6.43, 10.62, 10.6], [4.58, 9.85, 3.61], [3.36, 10.8, 8.65]], "Si": [[2.11, 8.86, 11.22], [6.96, 3.41, 4.98], [9.97, 3.98, 2.52], [10.36, 8.22, 6.03], [0.15, 5.14, 8.6], [2.37, 3.03, 4.52], [9.2, 7.83, 1.59]], "Y": [[3.82, 6.81, 1.02], [8.0, 5.45, 8.51], [9.45, 10.35, 3.2], [7.68, 2.06, 7.3], [10.15, 8.02, 9.7], [9.81, 10.69, 7.47], [5.82, 2.97, 10.35], [2.42, 0.75, 10.19], [4.84, 10.84, 0.97], [1.83, 9.41, 8.02], [6.63, 8.39, 10.55], [1.8, 6.04, 6.2], [4.3, 6.53, 8.74], [3.74, 2.75, 1.79], [1.04, 0.38, 5.3], [6.19, 8.46, 2.99], [5.52, 10.89, 8.5], [8.16, 6.15, 4.5], [7.34, 2.05, 2.07], [6.85, 8.19, 7.07], [2.19, 4.06, 10.45], [11.25, 2.17, 8.38], [9.36, 3.35, 10.82], [1.14, 8.58, 3.5], [0.26, 1.53, 1.87], [8.69, 11.26, 10.98], [5.84, 0.13, 4.54], [6.79, 5.38, 1.17], [3.91, 8.8, 5.45], [10.42, 3.57, 5.38], [4.63, 5.59, 4.51], [3.94, 3.08, 7.47]]}}, "density": {"method": "The volume that VASP's r²SCAN+rVV10 gave after the learned potential's quench.", "known_error": "It was 4% from the measured density (root mean square) in 45 oxide glasses and dense films.", "g_per_cm3": 4.67}, "thermal_conductivity": {"method": "Calculated by the harmonic theory of Allen and Feldman, in r²SCAN+rVV10 without spin, by our plane-wave PAW DFT code. That relaxed the cell's atoms again at its volume, to 0.003 eV/Å, and found its force constants by perturbation theory, at 500 eV and Γ. They were interpolated to 4×4×4 wavevectors, with the long-ranged forces of the Born charges. A mode's diffusivity sums its couplings to the others by the heat flux, and we gave that sum's delta function a Gaussian's standard deviation of 1 meV, which is four spacings of the lower half of the modes. The modes have Bose–Einstein statistics, and the structure is frozen at every temperature. Anharmonicity, the long free paths of sound waves, any electrons' heat and a film's interfaces are left out.", "known_error": "It usually reads low, and it failed its check on films. For about 55 bulk oxide glasses at room temperature, it gave a median 0.8 of the measured value, and 0.65 to 1.1 for eight in ten. About a quarter of those were measured as diffusivities, which we multiplied by our own heat capacities. For 19 oxide and nitride films the median was 0.8 too, but that range was 0.5 to 1.6, and it predicted the changes between one laboratory's films no better than assuming none. In–Zn and In–Ga–Zn oxides read 0.45 to 0.75, and no oxide of Hf or Zr could be checked. Other temperatures are nearly unchecked, and the cold values can be much lower still, as Si₃N₄'s was at 100 K.", "cautions": ["Some of these results are doubtful; see the notes after them."], "at_300_k_w_per_m_k": 0.827, "along_x_y_and_z_at_300_k_w_per_m_k": [0.787, 0.86, 0.834], "by_temperature_w_per_m_k": {"100 K": 0.462, "150 K": 0.616, "200 K": 0.716, "250 K": 0.782, "300 K": 0.827, "400 K": 0.881, "500 K": 0.909, "600 K": 0.926}, "notes_on_the_results": {"cautions": ["In this cell, some interpolated modes away from Γ are imaginary, and are left out."]}}, "dielectric_response": {"method": "Perturbation theory in r²SCAN+rVV10 by our DFT code, on a shifted 2×2×2 mesh, with the ions' part from the harmonic modes at Γ. One soft mode can dominate that part in a cell.", "known_error": "These weren't themselves checked against measurements. In 356 oxide cells both constants were a median 2% above those of a method in VASP, whose static constant erred by about 25% against measured oxides. That one was 1.6 to 1.8 times too high for five of nine films with much La or Zr, and only 0.4 to 0.6 of the four highest measured constants, those of Nb₂O₅, SrTa₂O₆, LaLuO₃ and a bismuth borate.", "electronic_dielectric_constant": 3.57, "static_dielectric_constant": 17.3, "mean_born_charges_e": {"O": -2.24, "Si": 3.08, "Y": 3.66}}, "notes_on_the_results": {"remarks": ["2 of the 6 melts showed Bragg peaks at first, and ended amorphous only when cooled again, faster."]}, "run_times": ["r²SCAN+rVV10 relaxation, perturbation theory with a field and Allen–Feldman sums in our DFT code (101 atoms): 611 s on 16 vCPUs (AMD EPYC)."]}